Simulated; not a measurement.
{"formula": "MnCo2Zn", "space_group": "P4/mmm", "property": "orbital make-up of the electronic states", "method": {"name": "r²SCAN, with Löwdin's projections of the states", "program": "our DFT code", "known_error": "In our tests on 61 crystals, our DFT code and VASP agreed within 0.05 eV on a centre and 1 point on a share nine times in ten, but another choice of orbitals often changes a share by 10 to 60% of itself, and typically moves a centre by 0.1 eV, or by 0.3 for an early metal's d and 0.7 for a metal's p."}, "notes": ["Our DFT code projects the states on free atoms' orbitals, made orthogonal by Löwdin's method, and our own script averages over energy, so counts and shares are approximate.", "A shell's centre is the mean energy of the middle 80% of its filled states, over all its element's atoms, and its marks are the means around their 10% and 90% points. Its count includes its share of the bonds, so a formally empty shell has one too.", "In our tests against measurement (in arXiv:1505.05245 and arXiv:2007.11150), r²SCAN put the d states of Zn and Cd 1.6 to 3.2 eV too high.", "Energies are from the Fermi level, and states are counted down to −12 eV, or −17 for Zn 3d. A shell may have gaps between its marks, so its centre is a mean and needn't be a level. Weight in a distant band can pull a mark far out, and the centre too.", "Densities of states are of both spins, and are converged to about 5%, except beside narrow peaks and in dips. Those at the Fermi level are averaged over about 0.1 eV, so beside a steep edge they take in its tail.", "The rest of the states lies in shells that aren't named, such as most elements' outer s, or in no orbital, as between the atoms. Most metals' empty p shells aren't projected on, so their neighbours' counts and shares take in part of that weight.", "The remaining notes are on the crystal's structure and ground state.", "r²SCAN puts the magnetic metals Cr, Fe and Co too low in energy beside many of their compounds, so one that has been made can seem unstable, most of all where that element is among its competing phases.", "r²SCAN can give a metal moments that are too large, or that the real one lacks, and can choose the wrong order."], "caution": "The crystal's structure or ground state is in some doubt; see the notes after the results.", "structure": {"cell": {"a": 2.87, "c": 5.624}, "sites": [["Mn", "1a", 0, 0, 0], ["Co", "2h", 0.5, 0.5, 0.2436], ["Zn", "1b", 0, 0, 0.5]], "relaxed_in": "r²SCAN", "starting_structure": "a calculated one from the Alexandria database"}, "values": {"filled_shells": {"Mn 3d": {"electrons_per_atom": 5.8, "centre_eV": -2.11, "lower_mark_eV": -4.1, "upper_mark_eV": -0.6}, "Co 3d": {"electrons_per_atom": 8.0, "centre_eV": -1.72, "lower_mark_eV": -3.6, "upper_mark_eV": -0.5}, "Zn 3d": {"electrons_per_atom": 9.9, "centre_eV": -7.17, "lower_mark_eV": -7.5, "upper_mark_eV": -6.5}}, "states_at_the_fermi_level_per_eV_per_atom": 1.05, "mean_states_per_eV_per_atom_in_ranges_from_the_fermi_level": {"−1.5 to 0 eV": 1.74, "−0.3 to 0 eV": 1.06, "0 to 0.3 eV": 0.72, "0 to 1.5 eV": 0.4}, "shares_at_the_fermi_level_percent": {"Co 3d": 58, "Mn 3d": 31, "Zn 3d": 1, "the rest": 9}, "states_at_the_fermi_level_per_eV_per_atom_of_its_element": {"Mn 3d": 1.31, "Co 3d": 1.22, "Zn 3d": 0.036}}, "ground_state": {"method": "r²SCAN", "program": "our DFT code", "energy_above_hull_meV_per_atom": 138, "magnetic_order": "antiferromagnetic"}, "notes_on_the_results": {"notes": ["Within 1.5 eV of the Fermi level the density of states, per eV and atom and averaged over about 0.1 eV, is highest (2.40) at −0.95 eV. It stays above half of that from −2.23 to −0.23 eV, which reaches beyond those 1.5 eV. Within 1.5 eV of the Fermi level it is lowest (0.26) at +1.00 eV.", "The remaining notes are on the crystal's structure and ground state.", "The crystal's relaxation moved far from the starting structure."]}, "run_times": {"this_property": ["Our DFT code, r²SCAN single point with density of states (8 atoms, 576 k-points, 3,174-point k-mesh for the density of states, spin-polarised): 24 s on 16 vCPUs (AMD EPYC)."]}}